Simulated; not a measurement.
{"formula": "ZnAl4As4Se", "space_group": "R3m", "property": "electric field gradients and quadrupole couplings", "method": {"name": "r²SCAN", "program": "dft", "known_error": "In our tests on 74 crystals, 83 quadrupole couplings of various elements lay typically 10% from the measured ones, and within 25% four times in five, though small ones can be far off."}, "notes": ["The gradients are for atoms at rest. Vzz is the tensor's principal value of largest size. A coupling is the size of eQVzz/h, for the isotope's tabulated quadrupole moment Q (Stone, IAEA, INDC(NDS)-0833, 2021). A site's number counts its element's sites in the structure's order.", "The remaining notes are on the crystal's structure and ground state.", "The gap in r²SCAN is typically 20 to 30% too narrow, by our tests."], "structure": {"cell": {"a": 4.014, "c": 49.143}, "sites": [["Zn", "3a", 0, 0, 0], ["Al", "3a", 0, 0, 0.1985], ["Al", "3a", 0, 0, 0.3984], ["Al", "3a", 0, 0, 0.5984], ["Al", "3a", 0, 0, 0.7984], ["As", "3a", 0, 0, 0.0488], ["As", "3a", 0, 0, 0.2489], ["As", "3a", 0, 0, 0.4487], ["As", "3a", 0, 0, 0.8487], ["Se", "3a", 0, 0, 0.6476]], "relaxed_in": "r²SCAN", "starting_structure": "a calculated one, made by putting other elements into a structure from the Materials Project or the Crystallography Open Database and relaxing it with the learned potential PET-OMat"}, "values": {"sites": {"Zn": {"Vzz_1e21_V_per_m2": -4.68, "asymmetry": 0.0, "isotope": "67Zn", "quadrupole_coupling_size_MHz": 13.8, "highest_NQR_line_MHz": 4.14}, "Al1": {"Vzz_1e21_V_per_m2": 0.44, "asymmetry": 0.0, "isotope": "27Al", "quadrupole_coupling_size_MHz": 1.56, "highest_NQR_line_MHz": 0.467}, "Al2": {"Vzz_1e21_V_per_m2": 0.5, "asymmetry": 0.0, "isotope": "27Al", "quadrupole_coupling_size_MHz": 1.79, "highest_NQR_line_MHz": 0.537}, "Al3": {"Vzz_1e21_V_per_m2": 0.89, "asymmetry": 0.0, "isotope": "27Al", "quadrupole_coupling_size_MHz": 3.15, "highest_NQR_line_MHz": 0.944}, "Al4": {"Vzz_1e21_V_per_m2": 0.46, "asymmetry": 0.0, "isotope": "27Al", "quadrupole_coupling_size_MHz": 1.64, "highest_NQR_line_MHz": 0.492}, "As1": {"Vzz_1e21_V_per_m2": 1.5, "asymmetry": 0.0, "Vzz_axis": "along c (towards a neighbouring Zn)", "isotope": "75As", "quadrupole_coupling_size_MHz": 11.3, "highest_NQR_line_MHz": 5.66}, "As2": {"Vzz_1e21_V_per_m2": -0.7, "asymmetry": 0.0, "Vzz_axis": "along c (towards a neighbouring Al)", "isotope": "75As", "quadrupole_coupling_size_MHz": 5.24, "highest_NQR_line_MHz": 2.62}, "As3": {"Vzz_1e21_V_per_m2": -0.77, "asymmetry": 0.0, "Vzz_axis": "along c (towards a neighbouring Al)", "isotope": "75As", "quadrupole_coupling_size_MHz": 5.82, "highest_NQR_line_MHz": 2.91}, "As4": {"Vzz_1e21_V_per_m2": -0.75, "asymmetry": 0.0, "Vzz_axis": "along c (towards a neighbouring Al)", "isotope": "75As", "quadrupole_coupling_size_MHz": 5.65, "highest_NQR_line_MHz": 2.83}, "Se": {"Vzz_1e21_V_per_m2": 4.41, "asymmetry": 0.0}}}, "ground_state": {"method": "r²SCAN", "program": "dft", "energy_above_hull_meV_per_atom": 4, "magnetic_order": "none"}, "notes_on_the_results": {"notes": ["By Löwdin's projections, As1's p orbital along the axis of Vzz holds 1.47 electrons, and the two across it 1.31 each on average; As3's p orbital along the axis of Vzz holds 1.32 electrons, and the two across it 1.30 each on average; As4's p orbital along the axis of Vzz holds 1.32 electrons, and the two across it 1.30 each on average. These counts move charge from anions to cations, so they compare only between sites with like neighbours, and to about 0.03 electron. So small an imbalance says little about the gradient."]}, "run_times": {"this_property": ["r²SCAN single point with electric field gradients (10 atoms, 196 k-points): 10 s on 4 vCPUs (AMD EPYC).", "r²SCAN single point (10 atoms, 196 k-points): 14 s on 4 vCPUs (AMD EPYC).", "Together these used 96 vCPU-seconds."]}}